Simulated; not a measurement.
{"fragment": "HCOOH", "formula": "CH2O2", "covered_by": "tmm*, 3 in the cell, or 2.9 a nm²", "abbreviations": {"tmm": "trimethylenemethane, C4H6"}, "face": "Ru(0001)", "about": "Part of a network of reactions for the thermal atomic layer deposition of Ru on itself. The slab was cut from the crystal at rev-vdW-DF2's lattice (a = 2.711, c = 4.276 Å), and is 6.4 Å thick, with its lowest 50% of atoms held. In rev-vdW-DF2's tests of this slab with Cl, CO and an adatom, a finer k-mesh than the energies' moved an energy of adsorption by up to 0.01 eV (0.5%), a wider cell (where the site was the same) by 0.01 eV (0.6%), and more held layers by 0.07 eV (3.3%), where the percentages are of those energies' mean size.", "method": "Plane-wave PAW DFT in our DFT code. rev-vdW-DF2 made the structures and vibrations, from starts that learned potentials proposed, and r²SCAN+rVV10, optB88-vdW and RPBE are single points on those structures. optB88-vdW is close kin to rev-vdW-DF2, so their agreement shows little. RPBE has no dispersion, so it binds large fragments too weakly, to the slab and to each other. A star marks what is adsorbed. Energies are electronic, with no zero-point energy unless they say so. PET-MAD ran with D3 dispersion. The slab is Ru64, with its lowest 32 atoms held, in a cell of 1.02 nm² by 25 Å, with a dipole correction. Its k-mesh is 2×2 shifted for structures and 3×3 shifted for energies, which are extrapolated from a Gaussian smearing of 0.2 eV. Each energy had a search for lower electronic states. rev-vdW-DF2's also tested for a magnet, and the other methods have spin only where it found one. In a bond or a structure the slab's atoms are marked (s) and the layer's (l), and z is from the slab's highest atom under the layer alone. Atoms count as bonded within 1.22 times the sum of their covalent radii plus 0.1 Å, and hollows of different stacking aren't told apart. Wavenumbers are with the slab held still, so by the reduced mass the stretch of a bond to one of its atoms is too low, by up to about half where that atom is much the lighter. The layer is held still too, so the stretch of a heavy atom's bond to one of its light atoms can be several times too low. The layer's copies are spectators, and whatever the equation names is added to them. Every structure has that same count, which stay whole on the slab but are arranged anew, and its energy is taken against the layer alone, as its own search arranged it, which needn't be the lowest way. What is added can squeeze the spectators into the rest of a small cell, which can cost more than on a wide face at this coverage. Only a metal atom that is added, bare or in a complex, may bond to spectators, and not if one of its ligands is their like. Any other bond to one counts as another species, and so as another step. Whether such a layer would form, or last at a process's temperature, isn't tested here.", "the_layer_alone_in_rev-vdW-DF2": {"copies_by_their_bonds": {"C to 1 Ru (×3)": 2, "C to 1 Ru (×4)": 1}}, "known_errors": ["Against 9 binding energies of H, O and small molecules on Ru, Rh and Ir, derived from measurements, the mean absolute error was 0.33 eV (29% of the mean size) in rev-vdW-DF2, 0.49 (43%) in r²SCAN+rVV10, 0.33 (29%) in optB88-vdW and 0.29 (25%) in RPBE. In rev-vdW-DF2, all of them were too strong. RPBE's error is mostly that of NH₃ and two alkanes, which it binds too weakly or not at all. In rev-vdW-DF2, 7 differences between them of over 0.2 eV (0.61 on average) were 25% off, and 100% had the right sign. So rev-vdW-DF2 missed our pass mark (0.2 eV and 25%, with differences under 50% off and 85% right in sign). Trends between faces are barely tested. No measured case had a halogen, a precursor or a large ligand, or was on Mo or a compound.", "That check is of clean faces. Among spectators only two values were checked, water's binding among O on Ru and CO's barrier to burning among O on Rh (with 0.44 of a layer, against the measured 0.5), and the mean absolute error was 0.18 eV (20% of the mean size) in rev-vdW-DF2, 0.33 (37%) in r²SCAN+rVV10, 0.18 (21%) in optB88-vdW and 0.27 (30%) in RPBE. These are too few for a pass.", "A lower arrangement may exist. A fragment that is no step's reactant has seldom had such a start.", "Of 161 random states and tops on covered faces, a search twice as long from another seed found one lower by over 0.1 eV for 29 (18%), by 1.12 eV at most, and only a higher one for 25. It found one for 1 of the 2 that had none.", "In 14 random cases with no spin in the narrower cells, VASP's r²SCAN+rVV10 gave the saddles' heights over their two ends within 0.008 eV of this program's on average (1.0% of their mean size), and 0.04 eV at worst."], "search": "The learned potential PET-MAD relaxed 72 starts, and then 32 changes to the lowest. Some were set aside, as it broke up (5 starts); it bonded to a spectator (2 starts); a spectator broke up (1 start). Another learned potential relaxed the lowest again. DFT relaxed 6 of the proposed structures. The given state is from one that was taken from the path of a step.", "reaction": "HCOOH(g) → HCOOH*", "its_energy_eV": {"covered": {"rev-vdW-DF2": -0.52, "r²SCAN+rVV10": -0.87, "optB88-vdW": -0.49, "RPBE": 1.06, "range": "1.93 eV, 263% of their mean size (0.38 eV without RPBE)", "signs": "differ, but only by RPBE's"}, "clean": {"rev-vdW-DF2": -0.84, "r²SCAN+rVV10": -1.02, "optB88-vdW": -0.86, "RPBE": -0.19}}, "rise_from_the_clean_face_eV": {"rev-vdW-DF2": 0.32, "r²SCAN+rVV10": 0.15, "optB88-vdW": 0.38, "RPBE": 1.24, "range": "1.09 eV, 209% of their mean size (0.23 eV without RPBE)", "signs": "agree"}, "in_rev-vdW-DF2": {"bonded": "O to 1 Ru (×2); C to 1 Ru", "bonded_on_the_clean_face": "O to 1 Ru", "bonds_to_the_slab_Å": {"O1–Ru(s)": [2.09], "C2–Ru(s)": [2.14], "O4–Ru(s)": [2.23]}, "own_bonds_Å": {"O1–C2": 1.35, "C2–H3": 1.11, "C2–O4": 1.51, "O4–H5": 0.98}, "bader_charge_e": -0.72, "bader_charges_e": {"O1": -1.05, "C2": 0.77, "H3": 0.03, "O4": -1.0, "H5": 0.55}, "work_function_eV": {"the_layer_alone": 4.04, "with_it": 4.09}, "wavenumbers_cm-1": "129 161 197 304 377 473 507 569 687 974 1112 1172 1225 2841 3513", "to_the_nearest_spectators_Å": ["O1–H(l) 2.32", "H3–H(l) 2.40", "H5–H(l) 2.43"], "structure_Å": "O1 0.00 0.00 1.93; C2 1.19 -0.64 1.91; H3 1.86 -0.34 2.75; O4 0.92 -2.12 2.11; H5 0.05 -2.14 2.56; Ru(s) -0.61 -0.28 -0.05; Ru(s) 2.06 -0.38 -0.02; Ru(s) 0.72 -2.66 -0.04; H(l) -1.67 1.49 2.53; H(l) 4.25 -0.33 2.59; H(l) -0.33 -4.55 2.60"}, "run_times": ["a search for a fragment's layers with the learned potential PET-MAD (124 atoms): 1,843 s on 16 vCPUs (AMD EPYC).", "anneals by molecular dynamics, and relaxations with a learned potential, and not DFT (94 atoms): 102 s on one shared H100.", "relaxations with a learned potential, and not DFT, 2 runs (94 to 99 atoms): 1 to 4 s each on one shared H100.", "rev-vdW-DF2 relaxation of a slab in our DFT code, 10 runs (94 to 99 atoms): 56 to 676 s each on 16 vCPUs (AMD EPYC, Intel Xeon).", "rev-vdW-DF2 single point on a slab in our DFT code, with a search for lower electronic states, 3 runs (94 to 99 atoms): 31 to 662 s each on 16 vCPUs (AMD EPYC, Intel Xeon).", "a search for a fragment's poses with the learned potential PET-MAD (69 atoms): 489 s on 16 vCPUs (AMD EPYC).", "a search for a fragment's poses among spectators with the learned potential PET-MAD (99 atoms): 680 s on 16 vCPUs (Intel Xeon).", "r²SCAN+rVV10 single point on a slab in our DFT code, with a search for lower electronic states, 2 runs (94 to 99 atoms): 135 to 149 s each on 16 vCPUs (AMD EPYC).", "optB88-vdW single point on a slab in our DFT code, with a search for lower electronic states, 2 runs (94 to 99 atoms): 70 to 101 s each on 16 vCPUs (AMD EPYC, Intel Xeon).", "RPBE single point on a slab in our DFT code, with a search for lower electronic states, 2 runs (94 to 99 atoms): 39 to 46 s each on 16 vCPUs (AMD EPYC).", "rev-vdW-DF2 force constants of an adsorbate by finite differences in our DFT code (99 atoms): 1,909 s on 16 vCPUs (Intel Xeon)."]}